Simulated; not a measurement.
{"formula": "Pd2Au2Zn", "space_group": "C2/m", "property": "band gap", "method": {"name": "HSE06, without phonons or spin–orbit coupling", "program": "dft", "known_error": "In our tests HSE06 closed several narrow gaps, of up to 0.3 eV, and an optical one of 0.75 eV. A zero can also be false where the real crystal has a lower symmetry."}, "values": {"band_gap_eV": 0.0, "band_gap_with_spin_orbit_eV": null}, "structure": {"cell": {"a": 8.903, "b": 3.912, "c": 9.001, "beta": 89.54}, "sites": [["Pd", "4i", 0.0536, 0, 0.3462], ["Pd", "4i", 0.1509, 0, 0.052], ["Au", "4i", 0.3499, 0, 0.4487], ["Au", "4i", 0.4455, 0, 0.1505], ["Zn", "4i", 0.2559, 0, 0.7582]], "relaxed_in": "r²SCAN", "starting_structure": "a calculated one from the Alexandria database"}, "ground_state": {"method": "r²SCAN", "program": "dft", "energy_above_hull_meV_per_atom": 61, "band_gap_eV": 0.0, "band_gap_with_spin_orbit_eV": 0.0, "magnetic_order": "none"}, "notes_on_the_results": {"notes": ["HSE06 with spin–orbit coupling wasn't run, since so plain a metal would have no gap with it either.", "The remaining notes are on the crystal's structure and ground state.", "The crystal lies 61 meV per atom above another structure of this formula, one built by analogy with a form of Pd₂Ag₂Zn, in space group I4/mmm."]}, "run_times": {"this_property": ["HSE06 single point with band energies (10 atoms, 108 k-points, bands at 11 k-points): 35 s on 16 vCPUs (Intel Xeon)."]}}